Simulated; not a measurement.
{"formula": "Ti4Ir2O", "space_group": "Fd-3m", "property": "relaxed structure and formation energy", "method": {"name": "r²SCAN", "program": "dft", "known_error": "On alloys and other crystals with few anions or none in our tests, it missed measured formation enthalpies by 0.05 eV per atom and volumes by 1.5% on average. Its competing phases and elements may have used any of our builds. Put on one zero, their energies agreed within 0.13 meV per atom in nine of ten, but about one magnetic run in fifty ended in another state."}, "notes": ["A learned potential took the relaxation's first steps, and DFT finished it. No distortion of lower symmetry was looked for, except any that an order of spins or orbitals brings, so the crystal may be unstable against one.", "The values with spin–orbit coupling rest on a further run, with no atom moved and the spins started along c. All the others leave it out.", "The hull is built from a list of measured and predicted phases of these elements, in the same method. Most of those were relaxed by a learned potential and then loosely by DFT, which in a few left the potential's cell as it was.", "In our tests the cohesive energies of 22 transition metals missed by 0.4 eV per atom on average, and a compound carries its elements' errors in proportion.", "The states at the Fermi level are averaged over about 0.1 eV.", "A label such as Ti1 counts that element's sites, in the structure's order.", "The formation energy is relative to ω-Ti (lower in r²SCAN than its usual form), fcc Ir and O₂ molecules.", "Our list of phases has no other structure of this formula, so none was compared."], "caution": "Some of these results are doubtful; see the notes after them.", "values": {"formation_energy_eV_per_atom": -1.434, "energy_above_hull_meV_per_atom": 0, "cohesive_energy_eV_per_atom": 6.55, "band_gap_eV": 0.0, "states_at_fermi_level_per_eV_per_atom": 0.86, "unenhanced_sommerfeld_coefficient_mJ_per_K2_per_mol_of_atoms": 2.03, "density_g_per_cm3": 10.04, "volume_Å3_per_atom": 13.99, "magnetic_order": "ferromagnetic", "kind_of_order_is_decided_in_this_method": false, "net_moment_μB_per_formula_unit": 0.63, "formation_energy_with_spin_orbit_eV_per_atom": -1.437, "band_gap_with_spin_orbit_eV": 0.0, "states_at_fermi_level_with_spin_orbit_per_eV_per_atom": 0.88, "dimensions_of_bonding": 3, "is_polar": false, "nearest_neighbours_Å": {"Ti–O": 2.16, "Ti–Ir": 2.57}, "neighbours": {"Ti1": "6 Ir at 2.57 Å and 6 Ti at 3.03 Å [icosahedron]", "Ti2": "2 O at 2.16 Å (144° apart), 4 Ir (2 at 2.62 and 2 at 3.02 Å) and 10 Ti (4 at 3.01, 2 at 3.03 and 4 at 3.11 Å)", "Ir": "9 Ti (3 at 2.57, 3 at 2.62 and 3 at 3.02 Å) and 3 Ir at 2.99 Å", "O": "6 Ti at 2.16 Å [OTi₆ octahedron]"}, "lowest_mixture_of_other_formulas": [{"formula": "Ti3IrO", "space_group": "Cmcm", "share_of_atoms": 0.714, "formation_energy_eV_per_atom": -1.6, "structure_is_from": "OQMD"}, {"formula": "TiIr", "space_group": "Cmmm", "share_of_atoms": 0.286, "formation_energy_eV_per_atom": -0.957, "structure_is_from": "OQMD"}], "energy_above_that_mixture_meV_per_atom": -18}, "measured": ["Measured: band gap 0 eV (metallic, no gap)."], "structure": {"origin_choice": 2, "cell": {"a": 11.614}, "sites": [["Ti", "16c", 0, 0, 0], ["Ti", "48f", 0.442, 0.125, 0.125], ["Ir", "32e", 0.2161, 0.2161, 0.2161], ["O", "16d", 0.5, 0.5, 0.5]], "relaxed_in": "r²SCAN", "before_relaxation": {"source": "a guess, made by putting other elements into another crystal's structure, and relaxing or resizing it with learned potentials", "space_group": "Fd-3m", "origin_choice": 2, "cell": {"a": 11.631}, "sites": [["Ti", "16c", 0, 0, 0], ["Ti", "48f", 0.4411, 0.125, 0.125], ["Ir", "32e", 0.2148, 0.2148, 0.2148], ["O", "16d", 0.5, 0.5, 0.5]]}}, "notes_on_the_results": {"notes": ["The relaxed crystal is itself among the listed phases, one built by analogy with a form of Ti₄Cu₂O.", "The magnetic order is undecided, since the lowest states are too close to rank with confidence. DFT often gives a metal weak moments that the real one lacks, so this one's may not be real."]}, "run_times": {"relaxation_and_ground_state": ["The learned potential PET-MAD, first guess at the structure, which DFT may not use (28 atoms): 7 s on 4 vCPUs (AMD EPYC).", "r²SCAN single point, 3 runs (28 atoms): from 14 s (5×5×5 k-mesh, light settings) to 33 s (6×6×6 k-mesh) on 4 vCPUs (AMD EPYC), summing to 72 s.", "r²SCAN single point, 10 runs (spin-polarised): from 9 s to 2.1 min (both of those: 28 atoms, 5×5×5 k-mesh, light settings) on 16 vCPUs, summing to 7.3 min.", "r²SCAN relaxation, 2 runs (28 atoms): 29 s (6×6×6 k-mesh, 5 steps) and 34 s (5×5×5 k-mesh, spin-polarised, 6 steps) on 16 vCPUs (AMD EPYC).", "r²SCAN single point with band energies (28 atoms, 6×6×6 k-mesh, bands at 29 k-points, spin-polarised): 33 s on 16 vCPUs (AMD EPYC).", "r²SCAN single point with density of states (28 atoms, 4×4×4 k-mesh, 8×8×8 k-mesh for the density of states, spin-polarised): 20 s on 16 vCPUs (AMD EPYC).", "r²SCAN+SOC single point with density of states (28 atoms, 4×4×4 k-mesh, 8×8×8 k-mesh for the density of states): 2.2 min on 16 vCPUs (AMD EPYC).", "Together these used 3.1 vCPU-hours."]}}